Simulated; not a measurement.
{"formula": "Pt5AgGe", "space_group": "P4/mmm", "property": "electric field gradients and quadrupole couplings", "method": {"name": "r²SCAN", "program": "dft", "known_error": "These runs use's own PAW data, which differ from the ground state's."}, "notes": ["The gradients are for atoms at rest. Vzz is the tensor's principal value of largest size. A coupling is the size of eQVzz/h, for the isotope's tabulated quadrupole moment Q (Stone, IAEA, INDC(NDS)-0833, 2021). A site's number counts its element's sites in the structure's order.", "Spin–orbit coupling is left out, which can move the gradients at and beside Pt. In our tests it moved some heavy elements' by next to nothing, and Bi's in Bi₂Se₃ by over half."], "caution": "Some of these results are doubtful; see the notes after them.", "structure": {"cell": {"a": 3.931, "c": 7.296}, "sites": [["Pt", "1a", 0, 0, 0], ["Pt", "4i", 0, 0.5, 0.2841], ["Ag", "1c", 0.5, 0.5, 0], ["Ge", "1b", 0, 0, 0.5]], "relaxed_in": "r²SCAN", "starting_structure": "a calculated one from the Alexandria database"}, "values": {"sites": {"Pt1": {"Vzz_1e21_V_per_m2": -2.06, "asymmetry": 0.0, "Vzz_axis": "along c"}, "Pt2": {"Vzz_1e21_V_per_m2": 2.86, "asymmetry": 0.96, "Vzz_axis": "along c"}, "Ag": {"Vzz_1e21_V_per_m2": 0.79, "asymmetry": 0.0}, "Ge": {"Vzz_1e21_V_per_m2": -0.85, "asymmetry": 0.0, "isotope": "73Ge", "quadrupole_coupling_size_MHz": 4.02, "highest_NQR_line_MHz": 0.67}}}, "ground_state": {"method": "r²SCAN", "program": "dft", "energy_above_hull_meV_per_atom": 46, "magnetic_order": "none"}, "notes_on_the_results": {"notes": ["At Pt1, a coarser mesh of k-points changes the gradient by 11%.", "By Löwdin's projections in the DFT code, Pt1's d orbitals hold 9.14 electrons, and dxy + dx²−y² − (dxz + dyz)/2 − dz² is +0.07, with z along the axis of Vzz; Pt2's d orbitals hold 9.04 electrons, and dxy + dx²−y² − (dxz + dyz)/2 − dz² is −0.07, with z along the axis of Vzz. These counts move charge from anions to cations, so they compare only between sites with like neighbours, and to about 0.03 electron. A positive imbalance makes Vzz more positive, but uneven p orbitals, which aren't counted, often outweigh it.", "The gradient at Pt1 and Pt2 is what is left of large parts that cancel.", "At Ag and Ge, a coarser mesh of k-points may change the gradient by up to a quarter, or by 0.04 × 10²¹ V/m² where it is small.", "We haven't compared a gradient at Pt1 and Pt2 with measurement, so the known error doesn't cover it.", "Where the asymmetry is near 1, Vzz's sign and axis say little."]}, "run_times": {"this_property": ["r²SCAN single point with electric field gradients (7 atoms, 3,584 k-points): 2.1 min on 4 vCPUs (Intel Xeon).", "r²SCAN single point with electric field gradients on a coarser k-mesh as a check (7 atoms, 1,536 k-points): 51 s on 4 vCPUs (Intel Xeon).", "r²SCAN single point (7 atoms, 810 k-points): 13 s on 4 vCPUs (AMD EPYC).", "Together these used 13 vCPU-minutes."]}}